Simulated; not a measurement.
{"formula": "Mg4Ir2B3", "space_group": "C2/m", "property": "optical response and colour of a metal", "method": {"name": "r²SCAN", "program": "dft", "known_error": "In our tests on 21 metals, its reflectance near 633 nm missed the measured one by 4 percentage points in the median, but by 19 to 28 in copper, TiN and AuAl₂, and in an earlier test by 38 in VN."}, "notes": ["The spectrum is that of independent particles, without local fields or spin–orbit coupling. The free electrons' damping isn't calculated, but taken as 0.1 eV. The transitions between bands are smeared by 0.1 eV, and their lifetimes, which would smooth peaks and dips, are left out.", "A reflectance is a flat surface's at normal incidence, and the colour is that of its mirror reflection in daylight. They and ε are means over polarisations. The film is free-standing and has that mean ε, and the sunlight is AM1.5G. The sphere is far smaller than the wavelength, and a value for a range is a mean over photon energy. The dip is the lowest clear local minimum from 390 to 750 nm, and its place is only rough.", "The lowest plasmon is taken as the first energy at which ε₁ rises through zero with an ε₂ under 2, or under 5 if that zero is sharp. The strongest peak of energy loss can lie far higher. Over 8 eV ε₁ often grazes zero, so the plasmon can be many eV wide, and another zero could have counted. Its energy hasn't been tested against measurement."], "structure": {"cell": {"a": 8.582, "b": 4.818, "c": 6.863, "beta": 115.49}, "sites": [["Mg", "4i", 0.3029, 0, 0.1417], ["Mg", "4i", 0.3066, 0, 0.6565], ["Ir", "4i", 0.0144, 0, 0.7186], ["B", "2a", 0, 0, 0], ["B", "4h", 0, 0.3246, 0.5]], "relaxed_in": "r²SCAN", "starting_structure": "a calculated one from the Alexandria database"}, "values": {"unscreened_plasma_energy_of_free_electrons_eV": 4.07, "least_unscreened_plasma_energy_over_polarisations_eV": 3.29, "polarisation_of_plasmon_and_onset": "in the direction in which the crystal conducts best", "lowest_plasmon_eV": 19.19, "interband_onset_eV": null, "reflectance_percent": {"450 nm": 34, "550 nm": 35, "633 nm": 40, "650 nm": 41}, "permittivity_at_633_nm": {"ε1": 2.6, "ε2": 12}, "dip_in_reflectance": {"wavelength_nm": 490, "reflectance_percent": 31}, "interband_ε2": {"0.5 eV": 25, "0.75 eV": 20, "1 eV": 17, "1.25 eV": 13, "1.5 eV": 10, "2 eV": 11, "3 eV": 10, "5 eV": 8.1}, "colour_CIELAB": {"L*": 66, "a*": 5, "b*": 3, "C*": 6}, "sunlight_absorbed_by_an_opaque_piece_percent": 53, "daylight_through_a_10_nm_film_percent": 42, "width_of_hyperbolic_range_eV": 0.0, "absorption_of_a_small_sphere_in_water_um2_per_um3": {"400 to 700 nm": 17, "700 to 1350 nm": 11}, "mean_interband_ε2_from_800_to_2500_nm": 17}, "ground_state": {"method": "r²SCAN", "program": "dft", "energy_above_hull_meV_per_atom": 0, "magnetic_order": "none"}, "notes_on_the_results": {"notes": ["The free electrons' plasma energy is 4.07 eV (4.5 perpendicular to the ab plane, 4.3 along b and 3.3 along a). The plasmon is given for light polarised in the direction in which the crystal conducts best. That polarisation's ε₁ first rises through zero at 1.34 eV, but with an ε₂ of 15 that is too damped to count as a plasmon. The lowest zero that is sharp, or has little loss, is the plasmon at 19.19 eV.", "For light polarised in the direction in which the crystal conducts best, the ε₂ of the transitions between bands is already over 1 at 0.3 eV, the lowest energy that is looked at, so no onset is given. A clear window, in which it stays under 1 just above the plasmon, is looked for only where the plasmon lies under 5 eV.", "At 633 nm, by axis, ε is −0.52 + 8.1i nearly perpendicular to the bc plane, 1.3 + 6.3i along b and 7.1 + 20i at 7° from c. Depending on the polarisation, the reflectance runs from 31 to 50%, a contrast of 19 points.", "Between 0.5 and 5 eV, a small sphere of it in water absorbs with its most prominent peak at 2.32 eV, where its cross-section for each volume is 20 μm² per μm³ and ε is 0.63 + 5.8i for the polarisation that absorbs most. By 5 eV that cross-section has risen further, to 47. The sphere's plasmon needs ε₁ near −3.5 and a small ε₂.", "From 3.92 eV to 6.74 eV, ε₁ is negative for one polarisation and positive for another, and that is the widest of several such stretches. But to count as hyperbolic it has to be larger in size than ε₂ in both, and no such range is 0.05 eV wide. Within that stretch it comes nearest at 5.00 eV, where ε is −4.4 + 9.1i along c and 2.7 + 5.8i perpendicular to the bc plane."]}, "run_times": {"this_property": ["r²SCAN single point with independent-particle optics (9 atoms, 486 k-points, 50 empty bands): 61 min on 4 vCPUs (AMD EPYC)."]}}